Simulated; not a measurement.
{"formula": "BaAl2Te2Se2", "space_group": "Cccm", "property": "Seebeck coefficient against doping and temperature", "of": {"carriers": "holes"}, "method": {"name": "Boltzmann equation at a constant relaxation time, on r²SCAN's bands with spin–orbit coupling and without rVV10", "program": "The DFT code and BoltzTraP2 26.3.1", "known_error": "In our only tests with gaps over 1 eV in r²SCAN, on three oxides and TiCoSb, whose gaps reach 2.2 eV, it fell short of all 14 measured coefficients, typically by a third. Our checks add no k-points between the lines that a note describes, so a value can occasionally be off by several times what they show, above all where many bands cross near an edge, as in a supercell."}, "notes": ["Each mass is that of one parabolic band with as many holes and the same conductivity or Seebeck coefficient.", "While one sign of carrier conducts, the coefficient depends on how the relaxation time changes with energy, and not on its length. The second set of values has scattering in proportion to the density of states, which in doped crystals missed measurements by more, nearly always falling short, and sometimes had the wrong sign.", "The highest power factor is sought among the dopings of 10¹⁷ to 10²¹ per cm³ that give the coefficient the carriers' own sign, and leave the Fermi level within 0.5 eV of the gap.", "Doping only moves the Fermi level in the static crystal's bands, which is crude at 10²¹ per cm³. Phonon drag and polarons are left out, and whether the crystal can be so doped or so heated isn't calculated.", "The remaining notes are on the crystal's structure and ground state.", "The gap in r²SCAN+rVV10 is typically 20 to 30% too narrow, by our tests."], "caution": "Some of these results are doubtful; see the notes after them.", "values": {"net_doping_per_cm3": [1e+18, 1e+19, 1e+20, 1e+21], "seebeck_coefficient_microvolt_per_K": {"300 K": [521, 325, 145, 30], "600 K": [609, 412, 220, 67], "900 K": [661, 462, 268, 98]}, "seebeck_coefficient_with_scattering_by_density_of_states_microvolt_per_K": {"300 K": [474, 278, 102, 5], "600 K": [560, 362, 173, 16], "900 K": [608, 410, 215, 37]}, "seebeck_coefficient_by_axis_microvolt_per_K": {"a": {"300 K": [521, 325, 147, 42], "600 K": [617, 420, 229, 87], "900 K": [676, 478, 284, 119]}, "b": {"300 K": [521, 324, 144, 23], "600 K": [606, 408, 215, 53], "900 K": [652, 453, 258, 79]}, "c": {"300 K": [529, 331, 140, 48], "600 K": [610, 412, 220, 122], "900 K": [695, 497, 307, 181]}}, "conductivity_over_relaxation_time_1e18_per_ohm_m_s": {"300 K": [0.037, 0.37, 3.5, 24], "600 K": [0.032, 0.32, 3.0, 22], "900 K": [0.027, 0.27, 2.6, 19]}, "conductivity_over_relaxation_time_by_axis_1e18_per_ohm_m_s": {"a": {"300 K": [0.032, 0.32, 3.0, 23], "600 K": [0.028, 0.28, 2.7, 23], "900 K": [0.025, 0.25, 2.4, 20]}, "b": {"300 K": [0.077, 0.76, 7.1, 46], "600 K": [0.065, 0.64, 6.2, 41], "900 K": [0.053, 0.53, 5.1, 34]}, "c": {"300 K": [0.0033, 0.033, 0.33, 1.9], "600 K": [0.0028, 0.028, 0.27, 2.1], "900 K": [0.0026, 0.026, 0.25, 2.3]}}, "fermi_level_below_the_valence_band_top_eV": {"300 K": [-0.09, -0.03, 0.05, 0.25], "600 K": [-0.25, -0.13, 0.01, 0.23], "900 K": [-0.42, -0.24, -0.05, 0.2]}, "conductivity_mass_in_electron_masses": {"300 K": [0.75, 0.76, 0.81, 1.2], "600 K": [0.88, 0.89, 0.92, 1.3], "900 K": [1.1, 1.1, 1.1, 1.5]}, "seebeck_mass_in_electron_masses": {"300 K": [1.2, 1.2, 1.2, 1.0], "600 K": [1.2, 1.2, 1.2, 1.1], "900 K": [1.2, 1.2, 1.2, 1.2]}, "highest_power_factor_over_relaxation_time_1e10_W_per_m_K2_s": {"300 K": 7.3, "600 K": 16, "900 K": 23}, "doping_at_that_power_factor_per_cm3": {"300 K": 1e+20, "600 K": 2e+20, "900 K": 3e+20}, "seebeck_coefficient_at_that_power_factor_microvolt_per_K": {"300 K": 142, "600 K": 161, "900 K": 170}, "gap_of_these_bands_eV": 2.41}, "structure": {"cell": {"a": 6.497, "b": 11.754, "c": 11.789}, "sites": [["Ba", "4a", 0, 0, 0.25], ["Al", "8l", 0.0164, 0.2536, 0], ["Te", "8l", 0.2481, 0.9182, 0], ["Se", "8k", 0.25, 0.25, 0.1581]], "relaxed_in": "r²SCAN+rVV10", "starting_structure": "a calculated one, made by putting other elements into a structure from the Materials Project or the Crystallography Open Database and relaxing it with the learned potential PET-OMat"}, "ground_state": {"method": "r²SCAN+rVV10", "program": "dft", "energy_above_hull_meV_per_atom": 25, "magnetic_order": "none"}, "notes_on_the_results": {"notes": ["The bands have a gap of 2.41 eV, against a gap of 2.51 eV without spin–orbit coupling.", "Within 0.3 eV of their top, the valence bands have maxima at Γ (one valley) and at the zone-boundary point k = (0, 0, 0.5) (one valley, 0.03 eV lower). Here k is in the reciprocal axes of the conventional cell. Valleys with a barrier of under 15 meV between them count as one. Where two bands cross, the interpolation can make the crossing look like a valley.", "The sums count the calculated bands' states within 1.2 eV of the band edges, with BoltzTraP2's limit on the Fermi function's argument (fd._FD_XMAX) set to 60. For the second set, our script finds the mean squared velocity at each energy in bins of 0.005 meV, on up to eight randomly shifted k-meshes.", "BoltzTraP2 interpolated the bands from 306 k-points that symmetry leaves distinct, and misses further points near the edges by about 1 meV. The crystal's lattice planes lie up to 11.8 Å apart, so each k-point near a band edge was put on a line of 12 across the zone, at right angles to those planes. As a check, the sums were repeated with lines of half as many, and with a Fourier series that is smoother from one line to the next, each time with other random shifts. That changes the given tables of Seebeck coefficients and conductivities by 2% or less, with a coefficient's size taken as at least 86 μV/K and at most 500.", "The values without an axis are for grains of all orientations side by side. It can conduct under 5% as well along c as it does at best, so the coefficient there is of little use."]}, "run_times": {"this_property": ["r²SCAN single point, 2 runs (14 atoms): 10 s (24 k-points) and 18 s (108 k-points) on 4 vCPUs (AMD EPYC).", "r²SCAN single point with band energies (14 atoms, 24 k-points, bands at 51 k-points): 14 s on 16 vCPUs (AMD EPYC).", "r²SCAN single point with band energies, 2 runs (14 atoms, 24 k-points): 13 s (bands at 8 k-points) and 17 s (bands at 17 k-points) on 4 vCPUs (AMD EPYC).", "r²SCAN+SOC single point with band energies, 3 runs (14 atoms, 24 k-points): from 34 s (bands at 26 k-points) to 97 s (bands at 83 k-points) on 16 vCPUs (Intel Xeon), summing to 3.6 min.", "r²SCAN+SOC single point with band energies (14 atoms, 24 k-points, bands at 144 k-points): 3.8 min on 16 vCPUs (Intel Xeon).", "BoltzTraP2, band interpolation and Boltzmann transport, 3 runs (14 atoms, 12 bands): from 15 s to 19 s (both of those: 306 irreducible k-points) on 4 vCPUs (Intel Xeon), summing to 52 s.", "BoltzTraP2, band interpolation and search for valleys (14 atoms, 12 bands, 168 irreducible k-points): 3 s on 4 vCPUs (Intel Xeon).", "Together these used 2.1 vCPU-hours."]}}